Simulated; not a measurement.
{"formula": "HoAu4", "space_group": "I4/m", "property": "electric field gradients and quadrupole couplings", "method": {"name": "r²SCAN", "program": "our DFT code", "known_error": "These runs use's own PAW data, which differ from the ground state's."}, "notes": ["The gradients are for atoms at rest. Vzz is the tensor's principal value of largest size. A coupling is the size of eQVzz/h, for the isotope's tabulated quadrupole moment Q (Stone, IAEA, INDC(NDS)-0833, 2021).", "Spin–orbit coupling is left out, which can move the gradients at and beside Au. In our tests it moved some heavy elements' by next to nothing, and Bi's in Bi₂Se₃ by over half.", "In our tests on five metals of lanthanides with 4f in the core, each relaxed in both codes, our DFT code's and VASP's gradients at atoms other than the lanthanide and Pt differed by up to a quarter, and small ones and their asymmetries by more.", "Any hyperfine field from the 4f moments of Ho is left out.", "The remaining notes are on the crystal's structure and ground state.", "Ho is calculated as trivalent, with its 4f electrons held in the core, so their moment and levels are left out. Its PAW file is pslibrary's, regenerated with an added f projector that was set by agreement with VASP.", "The ground state's values with spin–orbit coupling are our DFT code's without it, plus the changes that VASP finds in r²SCAN, since our DFT code can't add it with our PAW files that hold 4f electrons in the core."], "values": {"sites": {"Ho": {"Vzz_1e21_V_per_m2": null}, "Au": {"Vzz_1e21_V_per_m2": -8.23, "asymmetry": 0.61, "Vzz_axis": "at right angles to c", "isotope": "197Au", "quadrupole_coupling_size_MHz": 109, "highest_NQR_line_MHz": 57.7}}}, "structure": {"cell": {"a": 6.724, "c": 4.175}, "sites": [["Ho", "2a", 0, 0, 0], ["Au", "8h", 0.199, 0.4005, 0]], "relaxed_in": "r²SCAN", "starting_structure": "a measured one from the Crystallography Open Database"}, "ground_state": {"method": "r²SCAN", "program": "our DFT code", "energy_above_hull_meV_per_atom": 0, "magnetic_order_without_4f_moments": "none"}, "notes_on_the_results": {"notes": ["In 10²¹ V/m², Vzz comes out as −4.61 (asymmetry 0.00) at Ho. That isn't given as a value, since the 4f electrons are frozen as a round shell, which leaves out their own gradient.", "By Löwdin's projections in our DFT code, Au's d orbitals hold 9.68 electrons, and dxy + dx²−y² − (dxz + dyz)/2 − dz² is −0.02, with z along the axis of Vzz. These counts move charge from anions to cations, so they compare only between sites with like neighbours, and to about 0.03 electron. A positive imbalance makes Vzz more positive, but uneven p orbitals, which aren't counted, often outweigh it.", "The gradient at Au is less sure than the known error says. Those of linear gold(I) were 11 to 38% too small, and those of square-planar gold(III) up to 1.9 mm/s off, most of all where the measured one is near zero."]}, "run_times": {"this_property": ["Our DFT code, r²SCAN single point with electric field gradients (5 atoms, 4,320 k-points): 3.6 min on 4 vCPUs (Intel Xeon).", "Our DFT code, r²SCAN single point with electric field gradients on a coarser k-mesh as a check (5 atoms, 2,048 k-points): 25 s on 4 vCPUs (Intel Xeon).", "Our DFT code, r²SCAN single point (5 atoms, 1,215 k-points): 21 s on 4 vCPUs (AMD EPYC).", "Together these used 18 vCPU-minutes."]}}